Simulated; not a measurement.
{"formula": "MnTe2S6", "space_group": "C2/m", "property": "refractive index and optical absorption", "method": {"name": "r²SCAN+rVV10 by independent particles, moved to HSE06's gap, without excitons, local fields, phonons or spin–orbit coupling", "program": "dft", "known_error": "We have no test on magnets, and in our tests on 54 other crystals with direct gaps over 1.2 eV, it missed the refractive index measured below the gap by 3% on average."}, "notes": ["In a magnet one shift for all transitions is crude, and those within an ion's own shell, which colour many such crystals, are missing. Local fields would lower the index and the absorption most for light polarised perpendicular to its chains. If p, d or f levels of Te form a band edge, spin–orbit coupling mixes them, which can brighten a weak or forbidden transition, though not one that parity forbids, and can shrink the spread between polarisations.", "HSE06 can hold up moments and open a false gap in a compound that is really a metal, as many with one d electron or a mixed valence are.", "The onsets share the error of HSE06's gap. In our tests on 44 magnetic insulators of 3d metals, HSE06 missed the measured gap, mostly an edge of absorption, by 0.7 eV on average, and was usually too wide.", "The remaining notes are on the crystal's structure and ground state.", "r²SCAN+rVV10 can choose the wrong magnetic order, or give one to a crystal that really has none."], "caution": "Some of these results are doubtful; see the notes after them.", "values": {"refractive_index_at_long_wavelengths": 4.14, "electronic_permittivity": 17.2, "refractive_index_at_589_nm": 3.73, "refractive_index_at_589_nm_by_polarisation": {"at 8° from c": 3.3, "along b": 4.01, "nearly perpendicular to the bc plane": 3.92}, "birefringence_at_long_wavelengths": 1.201, "birefringence_at_589_nm": 0.714, "abbe_number": null, "onset_of_direct_absorption_at_1_per_μm_eV": 0.56, "onset_above_band_gap_eV": 0.32, "onset_of_direct_absorption_at_10_per_μm_eV": 1.22, "direct_absorption_at_589_nm_per_μm": 30, "efficiency_of_an_ideal_solar_cell_0.5_μm_thick_by_direct_absorption_percent": 2.6}, "structure": {"cell": {"a": 11.765, "b": 3.617, "c": 10.646, "beta": 114.26}, "sites": [["Mn", "2a", 0, 0, 0], ["Te", "4i", 0.3439, 0, 0.6807], ["S", "4i", 0.0247, 0, 0.7966], ["S", "4i", 0.3275, 0, 0.3898], ["S", "4i", 0.3525, 0, 0.9205]], "relaxed_in": "r²SCAN+rVV10", "starting_structure": "a calculated one from the Alexandria database"}, "ground_state": {"method": "r²SCAN+rVV10", "program": "dft", "energy_above_hull_meV_per_atom": 81, "magnetic_order": "antiferromagnetic"}, "notes_on_the_results": {"notes": ["Every transition is moved up by 0.09 eV, which makes the least direct gap 0.48 eV, as in HSE06. The band gap in HSE06 is 0.25 eV, and without phonons nothing is absorbed between the two.", "The transition across r²SCAN+rVV10's least direct gap is weak: its Kane energy 2|p|²/m is 0.01 eV, as a mean over polarisations. The first transition at that point whose mean Kane energy is 1 eV or more lies 2.22 eV higher.", "Some polarisation reaches 1 per μm at 0.52 eV, and at 0.76 eV all of them do, a spread of 0.24 eV. The first polarisation lies at 46° from a and the last at 31° from a, 76° apart.", "Up to 7 eV, the mean ε₂, smoothed by 0.1 eV, has peaks of 12 at 1.4 eV and 18 at 3.7 eV.", "Light of 589 nm lies above the direct gap, so the index there is the real part of a complex one, which we haven't tested and which can change fast with the wavelength. The mean index rises by 0.0314 from 656 to 486 nm, for an Abbe number of 86.9, which doesn't count, since the crystal absorbs at or near those wavelengths.", "Sunlight (AM1.5G) offers 69.0 mA/cm² above the band gap of 0.25 eV, of which a film 500 nm thick on a mirror, with no reflection at its front, absorbs 63.4 by direct transitions. With only the radiative loss of a perfect absorber with that gap, a film's efficiency would be 2.6%.", "The remaining notes are on the crystal's structure and ground state.", "Calculated moments can open a gap as narrow as this crystal's in one that is really a metal, as r²SCAN's do in TaSe₂, though a real gap may also be wider."]}, "run_times": {"this_property": ["HSE06 single point with band energies, 6 runs (18 atoms, 20 k-points, spin-polarised): from 46 s to 81 s (both of those: bands at 7 k-points) on 16 vCPUs, summing to 6.0 min.", "PBEsol+U single point, 6 runs (18 atoms, 12 k-points, spin-polarised): 13 to 28 s each on 4 vCPUs (Intel Xeon), summing to 2.1 min.", "PBEsol+U search for the lowest filling of the orbitals (18 atoms, 12 k-points, spin-polarised, light settings): 27 s on 4 vCPUs (Intel Xeon).", "r²SCAN+rVV10 single point with independent-particle optics (18 atoms, 294 k-points, 147-point k-mesh for the optics, 170 bands, k·p interpolation between the k-points, spin-polarised): 97 s on 16 vCPUs (AMD EPYC).", "r²SCAN+rVV10 single point with independent-particle optics (18 atoms, 294 k-points, 1 k-point for the optics, 33 empty bands, spin-polarised): 86 s on 16 vCPUs (AMD EPYC).", "Together these used 2.6 vCPU-hours."]}}